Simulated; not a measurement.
{"formula": "Zn2As2O7", "space_group": "C2/m", "property": "band gap", "method": {"name": "HSE06, without phonons or spin–orbit coupling, but for the values that name the coupling", "program": "dft", "known_error": "In our tests on crystals other than halides to which it gave 4 to 6 eV, HSE06 missed 14 measured band gaps by 0.4 eV on average, nearly always too narrow, and 28 edges of absorption by as much, either way."}, "notes": ["Coordinates of k are in the reciprocal axes of the conventional cell."], "values": {"band_gap_eV": 4.17, "gap_type": "indirect", "valence_top_at": "zone-boundary point k = (0, 0, 0.5)", "conduction_bottom_at": "Γ", "least_direct_gap_eV": 4.64, "least_direct_gap_at": "Γ", "band_gap_with_spin_orbit_eV": 4.17}, "structure": {"cell": {"a": 6.678, "b": 8.447, "c": 4.794, "beta": 104.77}, "sites": [["Zn", "4g", 0, 0.3079, 0], ["As", "4i", 0.2299, 0, 0.4036], ["O", "2c", 0, 0, 0.5], ["O", "4i", 0.4043, 0, 0.7265], ["O", "8j", 0.2309, 0.1656, 0.2121]], "relaxed_in": "r²SCAN", "starting_structure": "a calculated one from the Materials Project"}, "ground_state": {"method": "r²SCAN", "program": "dft", "energy_above_hull_meV_per_atom": 10, "band_gap_eV": 2.81, "magnetic_order": "none"}, "notes_on_the_results": {"notes": ["Spin–orbit coupling doesn't change the gap in r²SCAN on this structure, and so is taken not to change HSE06's.", "The remaining notes are on the crystal's structure and ground state.", "Another structure of this formula, a measured one (COD 2104874) in space group C2/c, lies 10 meV per atom below the crystal."]}, "run_times": {"this_property": ["HSE06 single point with band energies (11 atoms, 80 k-points, bands at 2 k-points): 18 s on 16 vCPUs (AMD EPYC).", "r²SCAN+SOC single point with band energies (11 atoms, 80 k-points, with a search for the band edges over many further k-points): 10 s on 16 vCPUs (AMD EPYC).", "Together these used 7.5 vCPU-minutes.", "Of these, the runs added for a study of the band edges with spin–orbit coupling (methods run: r²SCAN+SOC) used 2.7 vCPU-minutes.", "A calculation may also rest on runs that weren't added for it."]}}